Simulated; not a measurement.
{"formula": "Hg2Mn2SF6", "space_group": "Fd-3m", "property": "electronic permittivity and Born charges", "method": {"name": "HSE06 perturbation theory, with the ions held, on the structure from r²SCAN+U (U = 1.7 eV on Mn), in its magnetic order and averaged over that order's domains", "program": "dft", "known_error": "In our tests of HSE06 on 15 magnetic insulators, beside four in which it gave no value or didn't finish, the electronic permittivity was typically 6% from the measured one, and no crystal's mean error was much over 10%, except in two compounds of Eu, whose values were 20 and 51% too high."}, "notes": ["The indices and the reflectance, at normal incidence, hold well below the gap and above the vibrations, and the polarisability is by Clausius and Mossotti's relation.", "Tensors have x along a and y in the plane of a and b, and a Born tensor is that of the atom at its site's listed position, with a row for each direction of the field.", "The structure's stability wasn't tested in HSE06.", "The values leave out spin–orbit coupling.", "The remaining notes are on the crystal's structure and ground state.", "In our tests on five chlorides and bromides, the gap in r²SCAN with a U was up to 1.5 eV too narrow. We have tested no fluoride, whose gap may be several eV too narrow.", "r²SCAN+U can choose the wrong magnetic order, or give one to a crystal that really has none."], "caution": "Some of these results are doubtful; see the notes after them.", "structure": {"origin_choice": 2, "cell": {"a": 11.013}, "sites": [["Hg", "16c", 0, 0, 0], ["Mn", "16d", 0.5, 0.5, 0.5], ["S", "8a", 0.125, 0.125, 0.125], ["F", "48f", 0.4233, 0.125, 0.125]], "relaxed_in": "r²SCAN+U (U = 1.7 eV on Mn)", "starting_structure": "a measured one from the Crystallography Open Database"}, "values": {"electronic_permittivity": 3.32, "refractive_index": 1.82, "principal_refractive_indices": [1.822, 1.822, 1.822], "birefringence": 0.0, "reflectance_below_the_gap": 0.085, "electronic_polarisability_Å3_per_formula_unit": 17.4, "electronic_permittivity_tensor": [[3.32, 0, 0], [0, 3.32, 0], [0, 0, 3.32]], "born_charges_e": [{"site": "Hg", "mean": 1.97, "tensor": [[1.97, 0.28, 0.28], [0.28, 1.97, 0.28], [0.28, 0.28, 1.97]]}, {"site": "Mn", "mean": 2.46, "tensor": [[2.46, -0.28, -0.28], [-0.28, 2.46, -0.28], [-0.28, -0.28, 2.46]]}, {"site": "S", "mean": -0.79}, {"site": "F", "mean": -1.34, "tensor": [[-1.39, 0, 0], [0, -1.32, -0.13], [0, -0.13, -1.32]]}]}, "ground_state": {"method": "r²SCAN+U", "program": "dft", "energy_above_hull_meV_per_atom": 0, "magnetic_order": "antiferromagnetic"}, "notes_on_the_results": {"notes": ["Where the gap without exact exchange is narrow or closed, as it is here, HSE06's electronic permittivity can be far off."]}, "run_times": {"this_property": ["HSE06 single point (22 atoms, 3×3×3 k-mesh, spin-polarised): 3.4 min on 16 vCPUs (AMD EPYC).", "HSE06 DFPT permittivity and Born charges with their ground state (22 atoms, 3×3×3 k-mesh, further k-points of its own for the field's response, spin-polarised): 17 min on 32 vCPUs (AMD EPYC).", "Together these used 9.8 vCPU-hours."]}}